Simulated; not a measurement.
{"formula": "HgRuBr6", "space_group": "C2/m", "property": "magnetic ground state among collinear orders", "method": {"name": "r²SCAN+rVV10", "program": "dft", "known_error": "On insulators without a U in our tests, it told rightly whether a magnet has a net moment or is an antiferromagnet in 124 of 135, missed measured ordered moments by 0.4 μB on average, and gave an order to 9 of 22 that really have none. Its competing phases and elements may have used any of our builds. Put on one zero, their energies agreed within 0.13 meV per atom in nine of ten, but about one magnetic run in fifty ended in another state."}, "notes": ["The moments are spins alone, and a site's is that within a sphere whose radius is about 0.4 of its atom's shortest bond. That holds only a third to three quarters of a 4d or 5d ion's spin.", "A label such as Br1 counts that element's sites, in the structure's order.", "The values with spin–orbit coupling rest on a further run, with no atom moved and the spins started along c. All the others leave it out.", "Without a U, the gap in r²SCAN+rVV10 of a compound with moments on an open d shell can be several times too narrow.", "The magnetic orders were compared without spin–orbit coupling, which is strong on Ru, and can change which is lowest."], "caution": "Some of these results are doubtful; see the notes after them.", "structure": {"cell": {"a": 6.803, "b": 10.929, "c": 6.664, "beta": 110.66}, "sites": [["Hg", "2a", 0, 0, 0], ["Ru", "2d", 0, 0.5, 0.5], ["Br", "4i", 0.2763, 0, 0.7143], ["Br", "8j", 0.2252, 0.3378, 0.7374]], "relaxed_in": "r²SCAN+rVV10", "starting_structure": "a calculated one from the Alexandria database"}, "values": {"magnetic_order": "antiferromagnetic", "kind_of_order_is_decided_in_this_method": true, "net_moment_μB_per_formula_unit": 0.0, "site_moments_μB": {"Ru": [1.27, -1.27], "Br1": [0.12, -0.12]}, "with_spin_orbit": {"sizes_of_spin_moments_μB": {"Ru": 1.26}}, "without_it_on_the_same_k_points": {"sizes_of_spin_moments_μB": {"Ru": 1.27}}, "list_of_orders": [{"order": "the ground state's order (spins opposed in half of the Ru–Ru pairs at 6.43 Å and all at 6.68 Å)", "energy_meV_per_magnetic_atom": -16.1}, {"order": "spins opposed in none of the Ru–Ru pairs at 6.43 Å and all at 6.68 Å", "energy_meV_per_magnetic_atom": -11.4}, {"order": "spins opposed in all of the Ru–Ru pairs at 6.43 Å and all at 6.68 Å", "energy_meV_per_magnetic_atom": -9.8}, {"order": "spins opposed in half of the Ru–Ru pairs at 6.43 Å and none at 6.68 Å", "energy_meV_per_magnetic_atom": -6.7}, {"order": "parallel spins", "energy_meV_per_magnetic_atom": 0}]}, "ground_state": {"method": "r²SCAN+rVV10", "program": "dft", "energy_above_hull_meV_per_atom": 16}, "notes_on_the_results": {"notes": ["By their coarse meshes of k-points, the list's energies can be several meV off.", "Spins are opposed in half of the Ru–Ru pairs at 6.44 Å and in all at 6.66 Å. The spins form alternating (1 1 −1) layers, 4.9 Å apart. With its spins parallel, the net moment is 2.00 μB per formula unit, which counts the spin outside the spheres too.", "This is the lowest state found from 11 collinear starts. The list's distances and energies, per Ru, are from rougher runs with fewer k-points, on the structure relaxed from parallel spins. With the two compared states relaxed and with the full k-points, this state lies 15.8 meV per Ru below parallel spins. The list leaves out further states, from +3.5 up."]}}